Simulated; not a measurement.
{"formula": "Lu2MgSe4", "space_group": "Fd-3m", "property": "relaxed structure and formation energy", "method": {"name": "r²SCAN+rVV10", "program": "dft", "known_error": "On compounds with a large volume per atom in our tests, it missed measured formation enthalpies by 0.06 eV per atom and volumes by 1.7% on average. Its competing phases and elements may have used one too. Put on one zero, their energies agreed within 0.13 meV per atom in nine of ten, but about one magnetic run in fifty ended in another state."}, "notes": ["A learned potential took the relaxation's first steps, and DFT finished it. No distortion of lower symmetry was looked for, except any that an order of spins or orbitals brings, so the crystal may be unstable against one.", "The hull is built from a list of measured and predicted phases of these elements, in the same method. Most of those were relaxed by a learned potential and then loosely by DFT, which in a few left the potential's cell as it was.", "The formation energy is relative to hcp Lu (ferromagnetic in r²SCAN+rVV10, unlike the real metal; the moments lower that metal by about 25 meV per Lu atom), hcp Mg and trigonal Se.", "The gap in r²SCAN+rVV10 is typically 20 to 30% too narrow, by our tests."], "structure": {"origin_choice": 2, "cell": {"a": 11.406}, "sites": [["Lu", "16c", 0, 0, 0], ["Mg", "8b", 0.375, 0.375, 0.375], ["Se", "32e", 0.2447, 0.2447, 0.2447]], "relaxed_in": "r²SCAN+rVV10", "before_relaxation": {"source": "a calculated one from the Materials Project", "space_group": "Fd-3m", "origin_choice": 2, "cell": {"a": 11.435}, "sites": [["Lu", "16c", 0, 0, 0], ["Mg", "8b", 0.375, 0.375, 0.375], ["Se", "32e", 0.2441, 0.2441, 0.2441]]}}, "values": {"formation_energy_eV_per_atom": -1.919, "energy_above_hull_meV_per_atom": 0, "cohesive_energy_eV_per_atom": 5.03, "band_gap_eV": 1.84, "gap_is_direct": true, "least_direct_gap_eV": 1.84, "density_g_per_cm3": 6.18, "volume_Å3_per_atom": 26.5, "magnetic_order": "none", "dimensions_of_bonding": 3, "is_polar": false, "nearest_neighbours_Å": {"Mg–Se": 2.58, "Lu–Se": 2.79}, "neighbours": {"Lu": "6 Se at 2.79 Å [LuSe₆ octahedron]", "Mg": "4 Se at 2.58 Å [MgSe₄ tetrahedron]", "Se": "1 Mg at 2.58 Å and 3 Lu at 2.79 Å"}, "lowest_mixture_of_other_formulas": [{"formula": "Lu2Se3", "space_group": "Fddd", "share_of_atoms": 0.714, "formation_energy_eV_per_atom": -2.095, "structure_is_from": "the Materials Project"}, {"formula": "MgSe", "space_group": "Fm-3m", "share_of_atoms": 0.286, "formation_energy_eV_per_atom": -1.473, "structure_is_from": "the Materials Project"}], "energy_above_that_mixture_meV_per_atom": -2}, "notes_on_the_results": {"notes": ["Through its 6 Se, Lu shares edges with 6 Lu, and corners with 6 Mg. Through its 4 Se, Mg shares corners with 12 Lu.", "Learned potentials relaxed some other structures of this formula and put them higher, and DFT didn't calculate them, so one may still be lower. The nearest are in space groups Pnma and Pca2_1, and are estimated to lie about 35 and 40 meV per atom higher.", "The relaxed crystal is itself among the listed phases, one from the Materials Project, and the Materials Project or the COD lists a sample in its space group.", "No moments survive from a start with parallel spins.", "The band gap is direct, at Γ."]}, "run_times": {"relaxation_and_ground_state": ["r²SCAN+rVV10 single point, 2 runs (14 atoms): 11 s (5×5×5 k-mesh) and 15 s (3×3×3 k-mesh, spin-polarised) on 4 vCPUs.", "r²SCAN+rVV10 relaxation (14 atoms, 3×3×3 k-mesh, 4 steps): 8 s on 4 vCPUs (AMD EPYC).", "r²SCAN+rVV10 single point with band energies, 2 runs (14 atoms, 3×3×3 k-mesh): 8 s (bands at 2 k-points) and 9 s (bands at 22 k-points) on 4 vCPUs.", "Together these used 3.4 vCPU-minutes."]}}